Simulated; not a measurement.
{"formula": "Cs2RbBi2Br9", "space_group": "P321", "property": "spin–orbit splittings at the band edges", "method": {"name": "r²SCAN with spin–orbit coupling", "program": "dft", "known_error": "In our tests on 11 semiconductors with no atom heavier than tellurium, r²SCAN's split-off energies were typically 5% under the measured ones (in Carrier and Wei, arXiv:cond-mat/0403409), while its gaps are usually too narrow, and its spin splittings have had only one test against measurement (Sakano et al., arXiv:1205.3005)."}, "notes": ["The bands, and so the gap, were made self-consistent with spin–orbit coupling, with no atom moved.", "Coordinates of k are in the reciprocal axes of the conventional cell.", "The remaining notes are on the crystal's structure and ground state.", "Without spin–orbit coupling, the gap in r²SCAN+rVV10 of a compound of Pb, Bi or Po can be far wider than the real one, as it is in PbTe and Bi₂Te₃.", "With spin–orbit coupling a gap in r²SCAN+rVV10 is usually too narrow, so it needn't be nearer the real one than the gap without."], "structure": {"cell": {"a": 7.875, "c": 9.788}, "sites": [["Cs", "2d", "1/3", "2/3", 0.3369], ["Rb", "1a", 0, 0, 0], ["Bi", "2d", "1/3", "2/3", 0.8087], ["Br", "3e", 0.4526, 0, 0], ["Br", "6g", 0.1495, 0.8225, 0.6612]], "relaxed_in": "r²SCAN+rVV10", "starting_structure": "a calculated one, made by putting other elements into a structure from the Materials Project or the Crystallography Open Database and relaxing it with the learned potential PET-OMat"}, "values": {"r²SCAN_gap_without_the_coupling_eV": 2.87, "r²SCAN_gap_with_the_coupling_eV": 1.98, "valence_top_at": "near k = (0.15, 0.08, 0)", "conduction_bottom_at": "near k = (0.02, 0, 0.5)", "valence_spin_splitting_meV": 21, "conduction_spin_splitting_meV": 7, "conduction_spin_splitting_coefficient_α_eV_Å": 0.19}, "ground_state": {"method": "r²SCAN+rVV10", "program": "dft", "energy_above_hull_meV_per_atom": 10, "magnetic_order": "none"}, "notes_on_the_results": {"notes": ["Without the coupling, the conduction edge at Γ has three levels within 751 meV. With it, the second pair of levels there lies 1.21 eV higher than the first, and the third 1.62 eV higher. The closest fit to one threefold level has a split-off energy of 1.25 eV. That doesn't count as a value, since levels so far apart may be unrelated, and fit by chance.", "Without the coupling, the valence edge isn't a threefold level that lies clear of the other bands, so it gets no split-off energy.", "Spins at the valence edge: the band's two branches lie 21 meV apart. The edge lies 0.185 Å⁻¹ from Γ, where time reversal makes them meet, and 34 meV higher than the band there. That is more than the splitting, so the edge has been moved by something else, and no linear coefficient describes it. Close to Γ the band's branches part by 2αk, with α of 0.14 eV Å along [0 0 1] and 0.06 across it, which doesn't count as the edge's.", "Spins at the conduction edge: the band's two branches lie 7.2 meV apart. The edge lies 0.019 Å⁻¹ from A, where time reversal makes them meet, and 1.6 meV lower than the band there. Near A they part by 2αk, with a linear coefficient α of 0.19 eV Å across [0 0 1] and next to nothing along it. The spins point towards the point or away from it, in a radial pattern. Their component along any one axis makes up at most 50% of their squared length, with each direction of k weighted by its splitting squared. Rashba's pattern makes up 0% of the spins' squared length, with the same weights."]}, "run_times": {"this_property": ["r²SCAN single point, 2 runs (14 atoms): 13 s (18 k-points) and 23 s (100 k-points) on 4 vCPUs (Intel Xeon).", "r²SCAN single point with band energies (14 atoms, 18 k-points, bands at 45 k-points): 20 s on 16 vCPUs (Intel Xeon).", "r²SCAN single point with band energies (14 atoms, 18 k-points, bands at 15 k-points): 20 s on 4 vCPUs (Intel Xeon).", "r²SCAN+SOC single point with band energies (14 atoms, 18 k-points, with a search for the band edges over many further k-points): 76 s on 16 vCPUs (Intel Xeon).", "Together these used 29 vCPU-minutes."]}}